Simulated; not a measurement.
{"formula": "C6H14N4O6Zn", "space_group": "P-1", "property": "effective masses", "method": {"name": "r²SCAN+rVV10 without spin–orbit coupling or phonons, as the bare bands' conductivity masses, averaged over each edge's carriers at 300 K", "program": "The DFT code and BoltzTraP2 26.3.1"}, "notes": ["A carrier's mass is the harmonic mean over directions.", "The distance to the next band is the least at one k-point, among the states within 0.1 eV of the edge.", "A density-of-states mass gives the effective density of states at 300 K, and can lie under the conductivity mass where a band isn't parabolic.", "Values are capped at 50 mₑ. A heavier mass is only rough, and the interpolation's noise can make it far too light.", "Coordinates of k are in the reciprocal axes of the conventional cell.", "The remaining notes are on the crystal's structure and ground state.", "In a crystal of molecules, the gap in r²SCAN+rVV10 was typically 35 to 45% narrower than by G₀W₀ in our tests."], "caution": "Some of these results are doubtful; see the notes after them.", "values": {"electron_mass_mₑ": 3.3, "electron_masses_by_direction_mₑ": {"at 17° from c": 2.5, "at 21° from the normal to the bc plane": 3.5, "at 6° from the normal to the ac plane": 4.6}, "electron_density_of_states_mass_mₑ": 2.4, "effective_density_of_conduction_states_at_300_K_per_cm3": 9.4e+19, "conduction_bottom_at": "Γ", "distance_to_the_next_conduction_band_eV": 0.09, "hole_mass_mₑ": "over 50", "hole_masses_by_direction_mₑ": {"at 7° from c": 42, "at 15° from [1−10]": "over 50", "at 13° from [110]": "over 50"}, "hole_density_of_states_mass_mₑ": 17, "effective_density_of_valence_states_at_300_K_per_cm3": 1.8e+21, "valence_top_at": "near k = (0.17, 0.1, 0.42)", "distance_to_the_next_valence_band_eV": 0.03}, "structure": {"cell": {"a": 7.29, "b": 7.783, "c": 10.502, "alpha": 81.98, "beta": 75.67, "gamma": 70.52}, "sites": [["Zn", "2i", 0.2379, 0.2355, 0.2438], ["C", "2i", 0.0607, 0.9558, 0.6654], ["C", "2i", 0.2192, 0.5644, 0.0682], ["C", "2i", 0.2354, 0.1209, 0.9124], ["C", "2i", 0.2385, 0.4164, 0.6004], ["C", "2i", 0.2809, 0.3775, 0.4584], ["C", "2i", 0.4383, 1.0076, 0.8465], ["O", "2i", -0.0016, 0.1619, 0.2544], ["O", "2i", 0.1239, 0.4594, 0.136], ["O", "2i", 0.2029, 0.2627, 0.4318], ["O", "2i", 0.3906, 0.4466, 0.3723], ["O", "2i", 0.4483, 0.925, 0.2394], ["O", "2i", 0.5066, 0.1648, 0.1209], ["N", "2i", 0.0639, 0.8847, 0.3685], ["N", "2i", 0.1992, 0.6191, 0.9447], ["N", "2i", 0.2576, 0.923, 0.616], ["N", "2i", 0.3372, 0.6228, 0.1184], ["H", "2i", 0.0099, 0.7985, 0.4375], ["H", "2i", 0.0913, 0.5953, 0.9112], ["H", "2i", 0.1026, 0.39, 0.6567], ["H", "2i", 0.129, 0.119, 0.8555], ["H", "2i", 0.211, 0.8578, 0.3286], ["H", "2i", 0.1897, 0.0655, 1.012], ["H", "2i", 0.2297, 0.2622, 0.9133], ["H", "2i", 0.2677, 0.7087, 0.8935], ["H", "2i", 0.2299, 0.5565, 0.6094], ["H", "2i", 0.3013, 1.0078, 0.5415], ["H", "2i", 0.3499, 0.7951, 0.6293], ["H", "2i", 0.3679, 0.5672, 0.2071], ["H", "2i", 0.3632, 0.3279, 0.6431], ["H", "2i", 0.4144, 0.7021, 0.0607]], "relaxed_in": "r²SCAN+rVV10", "starting_structure": "a measured one from the Crystallography Open Database"}, "ground_state": {"method": "r²SCAN+rVV10", "program": "dft", "energy_above_hull_meV_per_atom": 66, "magnetic_order": "none"}, "notes_on_the_results": {"notes": ["Holes, whose edge lies at a point near k = (0.17, 0.1, 0.42): 41.6 mₑ at 7° from c, 100 at 15° from [1−10] and 160 at 13° from [110], with a harmonic mean of 75. Their density-of-states mass, with all bands and valleys, is 17.3 mₑ. At the edge's own wavevector, the next band lies 0.12 eV lower. Among the states within 0.1 eV of the edge, that vertical distance falls to about 0.03 eV.", "HSE06 puts the valence top at zone-boundary point k = (0, 0, 0.5), so the holes' masses may differ from these.", "The remaining notes are on the crystal's structure and ground state.", "Its volume ends 8% smaller than in the measured structure from which it began. The calculation leaves out thermal and zero-point expansion."], "on_the_method": {"known_error": "We have no test on crystals of molecules or on bands as narrow as its electrons' and holes', whose masses depend strongly on the functional, and whose real carriers often hop as small polarons."}}, "run_times": {"this_property": ["r²SCAN+rVV10 single point with band energies, 6 runs (62 atoms, 18 k-points): from 9 s (bands at 1 k-point) to 2.7 min (bands at 320 k-points) on 16 vCPUs (Intel Xeon), summing to 6.5 min.", "BoltzTraP2, band interpolation and Boltzmann transport (62 atoms, 13 bands, 345 irreducible k-points): 7 s on 4 vCPUs (Intel Xeon).", "Together these used 1.7 vCPU-hours."]}}